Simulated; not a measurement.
{"material": "amorphous SiO₂/largely crystalline HfO₂ with an oxide layer of 50% Ce and 50% Te", "family": "dipole layers between amorphous silica and largely crystalline hafnia", "design": {"dopant": "Ce", "codopant": "Te", "share": 50}, "added_cations_1e14_per_cm2": {"Ce": 3.63, "Te": 3.63}, "method": "Learned potentials made this structure. NEP89 quenched the two films, and PET-MAD relaxed them, and then, with every mass set to 25 u, melted the middle of the stack at 5000 K, held it at 3200 K for 4.5 ps, cooled it to 1400 K in 9 ps and then to 100 K, and relaxed it. r²SCAN at 500 eV (PAW, Γ point, dipole correction) then relaxed it for up to 12 steps, towards 0.12 eV/Å. Atoms tagged 0 stayed where the potentials put them, and those tagged 2 moved as one body. The undoped stacks' and crystalline oxides' values were calculated beforehand in the DFT code, with the same PAW files. A threshold shift is the vacuum step of a blank, which is the same stack with a layer of HfO₂, less this stack's.", "check_against_measurements": "This method missed its check: for six elements, differences between mean shifts were 0.32 V off, where 0.25 was allowed and predicting no change gives 0.44. That supports a large change's direction, and not its size. The other quantities are unchecked. No measured shift was compared for Ce. No measured shift was compared for Te.", "limits": "There is no silicon channel, gate metal or fixed charge, and the layer was put at the interface by hand. The potentials have no explicit long-range electrostatics. PET-MAD's energies favour large dipoles more than r²SCAN's do, so it probably exaggerates differences between layers. The slab's free faces can set its gap. The melt's height is fixed by an assumed volume for each oxide, which the added thickness mostly repeats.", "note": "This is one small glass. Its step scatters from glass to glass by 0.6 to 1.2 V, depending on the layer, so only the mean of many is a prediction. A state's shares are as the DFT code divides it among the atoms, and another division would give other shares.", "zero_of_the_shifts": "The blank only adds HfO₂ to HfO₂, which should shift nothing, yet its vacuum step lies 0.26 ± 0.05 V from that of the stack with no layer, for an unknown cause. So the zero of these shifts is unsure by about that much, and those from the blank were mostly more negative than the measured ones.", "threshold_shift_of_all_cells_V": {"mean": -0.607, "standard_error": 0.07, "cells": 121, "mean_from_the_stack_with_no_layer": -0.352}, "r2SCAN": {"vacuum_step_hafnia_less_silica_eV": -1.418, "slab_gap_eV": 1.173, "highest_filled_state_shares": {"Si": 0.01, "O": 0.74, "Hf": 0.0, "Ce": 0.25, "Te": 0.0}, "lowest_empty_state_shares": {"Si": 0.0, "O": 0.04, "Hf": 0.0, "Ce": 0.96, "Te": 0.0}, "threshold_shift_V": -0.495, "largest_force_left_eV_per_angstrom": 0.823, "dopants": {"Ce": {"effective_coordination_number": 5.18, "oxygen_bond_angstrom": 2.213, "share_of_its_oxygens_on_Si": 0.41, "share_of_its_oxygens_on_Hf": 0.47}, "Te": {"effective_coordination_number": 3.51, "oxygen_bond_angstrom": 1.945, "share_of_its_oxygens_on_Si": 0.5, "share_of_its_oxygens_on_Hf": 0.43}}, "Si_O_Si_bridges": 39, "oxygens_on_one_Si": 18, "O_O_bonds": 0}, "structure_from_the_learned_potentials": {"cell_angstrom": [10.5, 10.5, 30.0], "elements": "Si Si O O O O Si Si O Si Si Si O O Si O O O O O Si Si Si O Si Si O O Si Si O Si O O O O O Si Si O O O O O O O O O O O Si O Si O O O Si O O O Si O O O O O O O O Si Si O O O O O O O O Hf Hf O Hf Hf O O Hf O O Hf Hf O O O Hf O O O O O O O Hf O O Hf Hf Hf Hf O O Hf Hf O O O Hf Hf O O O O O O Hf O O Hf Hf O O O O Hf O O Hf O O O Hf O Hf O O Ce Ce Ce O O O O Te O O O O O Ce Te O O Te O Te O O O", "tags": "010100010111011111010101011000001110111100011011101101011010000110011010122222112222222112211212121211111112222112212221112122121212211111221111111111111111111111111111", "positions_angstrom": [[0.085, 1.847, 6.387], [1.411, 8.554, 9.462], [5.733, 1.923, 9.049], [1.008, 5.479, 11.313], [9.48, 2.924, 5.755], [9.494, 8.159, 6.327], [8.336, 3.964, 6.382], [9.721, 0.116, 14.13], [6.788, 7.422, 6.097], [3.442, 3.091, 11.501], [6.886, 1.009, 9.7], [1.388, 4.186, 17.697], [6.843, 3.628, 5.808], [2.752, 7.513, 11.814], [3.622, 8.673, 11.038], [4.126, 4.179, 12.528], [5.222, 3.253, 14.794], [0.519, 0.302, 15.139], [8.656, 5.58, 6.278], [8.69, 6.444, 13.969], [0.212, 9.227, 6.678], [0.482, 3.942, 11.277], [4.4, 2.756, 8.654], [1.813, 3.072, 11.633], [8.275, 7.118, 6.758], [7.776, 5.304, 14.629], [2.446, 9.538, 10.251], [4.267, 8.167, 5.315], [3.259, 9.254, 6.066], [3.869, 7.798, 8.434], [1.657, 8.867, 5.954], [5.261, 3.991, 6.069], [3.87, 8.288, 14.92], [7.649, 7.698, 11.541], [0.605, 7.199, 13.276], [4.216, 2.88, 5.444], [4.482, 9.57, 12.029], [5.198, 0.534, 12.255], [9.852, 7.509, 14.28], [3.706, 3.437, 9.93], [1.594, 2.156, 5.838], [10.28, 0.24, 6.191], [2.362, 7.375, 8.862], [4.602, 8.044, 9.875], [5.787, 0.654, 13.749], [8.092, 7.309, 8.379], [6.501, 0.618, 11.247], [1.587, 2.771, 16.983], [7.187, 10.135, 8.95], [3.715, 9.208, 7.636], [5.512, 4.065, 13.406], [6.244, 5.429, 14.021], [5.203, 6.975, 5.994], [9.426, 9.028, 13.949], [8.313, 3.641, 7.963], [3.222, 0.697, 13.99], [8.269, 0.974, 16.538], [0.012, 2.103, 7.988], [0.421, 7.926, 10.629], [4.516, 6.73, 7.434], [3.172, 1.799, 6.115], [5.078, 5.465, 5.369], [3.427, 1.845, 7.726], [10.226, 3.632, 9.887], [9.806, 3.78, 12.398], [3.462, 0.288, 5.558], [4.916, 3.97, 7.681], [4.145, 1.661, 11.743], [8.338, 1.809, 9.769], [9.313, 2.744, 8.856], [1.199, 6.99, 11.796], [0.502, 9.185, 8.296], [0.03, 4.114, 18.693], [4.299, 4.225, 22.872], [1.823, 2.47, 24.63], [4.632, 5.975, 24.684], [9.881, 2.468, 24.684], [1.823, 5.972, 24.63], [2.845, 2.438, 20.979], [0.996, 0.864, 17.174], [3.189, 9.472, 23.157], [7.072, 9.473, 24.628], [5.777, 7.721, 24.258], [0.525, 4.217, 24.259], [4.299, 0.723, 22.873], [1.771, 7.722, 22.671], [0.524, 7.718, 24.258], [8.384, 9.978, 17.109], [0.311, 2.531, 20.795], [0.527, 0.718, 24.259], [8.44, 9.471, 23.156], [7.788, 3.702, 18.782], [8.301, 3.748, 14.453], [9.551, 0.719, 22.872], [4.082, 2.36, 19.343], [7.022, 7.718, 22.671], [0.459, 9.354, 17.594], [1.823, 9.47, 24.63], [8.138, 9.444, 20.999], [7.073, 5.974, 24.631], [6.616, 3.465, 12.362], [2.871, 9.538, 20.987], [6.671, 4.293, 20.56], [2.684, 10.414, 16.364], [8.136, 2.573, 21.061], [1.375, 7.604, 20.553], [1.34, 4.284, 20.662], [3.188, 5.974, 23.157], [5.774, 0.721, 24.259], [4.631, 9.471, 24.683], [7.069, 2.47, 24.628], [4.176, 9.484, 19.355], [9.238, 9.585, 18.996], [9.882, 5.969, 24.682], [1.772, 4.221, 22.674], [8.081, 5.902, 20.902], [8.438, 2.468, 23.158], [8.439, 5.969, 23.156], [4.629, 2.474, 24.685], [5.511, 5.986, 20.952], [2.874, 5.953, 20.968], [9.904, 0.896, 12.762], [9.549, 4.217, 22.873], [8.122, 7.914, 18.966], [3.189, 2.473, 23.156], [7.021, 0.72, 22.672], [2.742, 7.732, 19.0], [5.774, 4.222, 24.26], [9.298, 2.431, 19.353], [7.019, 4.223, 22.674], [9.507, 1.874, 17.114], [1.772, 0.723, 22.672], [9.55, 7.72, 22.869], [6.801, 7.703, 20.572], [2.627, 0.733, 18.9], [0.301, 5.934, 20.824], [6.676, 0.72, 20.641], [5.024, 4.182, 19.126], [4.3, 7.723, 22.87], [9.881, 9.469, 24.683], [1.45, 0.663, 20.586], [0.327, 9.331, 20.475], [4.217, 6.098, 19.361], [5.596, 9.484, 20.868], [8.484, 0.858, 14.89], [4.875, 1.157, 15.662], [8.753, 5.881, 18.522], [6.059, 4.092, 17.078], [5.587, 2.492, 20.804], [6.852, 1.782, 16.635], [10.223, 7.346, 15.851], [1.37, 5.497, 16.791], [1.256, 7.578, 17.076], [6.688, 5.813, 18.643], [2.522, 4.32, 18.913], [8.077, 0.78, 19.23], [4.458, 6.29, 17.087], [4.894, 9.378, 17.217], [8.257, 8.576, 10.082], [2.348, 9.712, 14.624], [5.258, 7.796, 19.206], [4.405, 2.586, 17.249], [5.223, 7.823, 16.21], [0.099, 0.843, 19.035], [8.374, 2.582, 12.903], [0.241, 7.108, 18.612], [5.218, 0.715, 19.114], [7.711, 5.435, 16.246]]}, "structure_after_r2SCAN": {"cell_angstrom": [10.5, 10.5, 30.0], "elements": "Si Si O O O O Si Si O Si Si Si O O Si O O O O O Si Si Si O Si Si O O Si Si O Si O O O O O Si Si O O O O O O O O O O O Si O Si O O O Si O O O Si O O O O O O O O Si Si O O O O O O O O Hf Hf O Hf Hf O O Hf O O Hf Hf O O O Hf O O O O O O O Hf O O Hf Hf Hf Hf O O Hf Hf O O O Hf Hf O O O O O O Hf O O Hf Hf O O O O Hf O O Hf O O O Hf O Hf O O Ce Ce Ce O O O O Te O O O O O Ce Te O O Te O Te O O O", "tags": "010100010111011111010101011000001110111100011011101101011010000110011010122222112222222112211212121211111112222112212221112122121212211111221111111111111111111111111111", "positions_angstrom": [[0.085, 1.847, 6.387], [1.387, 8.538, 9.449], [5.733, 1.923, 9.049], [1.088, 5.513, 11.219], [9.48, 2.924, 5.755], [9.494, 8.159, 6.327], [8.336, 3.964, 6.382], [9.146, 0.046, 14.155], [6.788, 7.422, 6.097], [3.387, 3.102, 11.48], [6.851, 0.966, 9.713], [0.72, 4.128, 17.676], [6.843, 3.628, 5.808], [2.643, 7.586, 11.895], [3.565, 8.672, 11.048], [3.926, 4.199, 12.58], [4.701, 3.128, 14.861], [-0.042, 0.199, 15.13], [8.656, 5.58, 6.278], [8.404, 6.299, 13.977], [0.212, 9.227, 6.678], [0.515, 4.003, 11.262], [4.4, 2.756, 8.654], [1.77, 3.027, 11.511], [8.275, 7.118, 6.758], [7.714, 5.027, 14.712], [2.4, 9.535, 10.246], [4.267, 8.167, 5.315], [3.259, 9.254, 6.066], [3.869, 7.798, 8.434], [1.657, 8.867, 5.954], [5.261, 3.991, 6.069], [3.456, 8.327, 14.929], [7.31, 7.472, 11.507], [0.307, 7.127, 13.166], [4.216, 2.88, 5.444], [4.474, 9.578, 11.971], [5.115, 0.554, 12.232], [9.503, 7.475, 14.112], [3.745, 3.458, 9.937], [1.594, 2.156, 5.838], [10.28, 0.24, 6.191], [2.362, 7.375, 8.862], [4.548, 8.011, 9.901], [5.429, 0.643, 13.809], [8.092, 7.309, 8.379], [6.466, 0.702, 11.304], [0.984, 2.718, 16.981], [7.11, 10.045, 9.063], [3.715, 9.208, 7.636], [5.234, 3.925, 13.546], [6.07, 5.118, 14.384], [5.203, 6.975, 5.994], [9.066, 8.982, 13.609], [8.313, 3.641, 7.963], [2.774, 0.493, 13.905], [7.682, 0.784, 16.551], [0.012, 2.103, 7.988], [0.37, 7.923, 10.595], [4.516, 6.73, 7.434], [3.172, 1.799, 6.115], [5.078, 5.465, 5.369], [3.427, 1.845, 7.726], [10.131, 3.642, 9.95], [10.002, 3.907, 12.515], [3.462, 0.288, 5.558], [4.916, 3.97, 7.681], [4.021, 1.653, 11.76], [8.327, 1.731, 9.672], [9.313, 2.744, 8.856], [1.116, 7.005, 11.778], [0.502, 9.185, 8.296], [-0.595, 3.986, 18.72], [3.607, 4.131, 22.887], [1.131, 2.375, 24.645], [3.94, 5.88, 24.699], [9.19, 2.373, 24.699], [1.131, 5.878, 24.645], [2.189, 2.383, 20.938], [0.413, 0.788, 17.168], [2.497, 9.377, 23.172], [6.38, 9.379, 24.643], [5.085, 7.626, 24.273], [-0.167, 4.123, 24.274], [3.607, 0.628, 22.888], [1.08, 7.628, 22.686], [-0.168, 7.624, 24.273], [7.753, 9.812, 17.203], [-0.366, 2.438, 20.831], [-0.164, 0.624, 24.274], [7.748, 9.376, 23.172], [7.148, 3.684, 18.833], [8.256, 3.529, 14.253], [8.86, 0.625, 22.887], [3.472, 2.259, 19.292], [6.33, 7.624, 22.686], [-0.081, 9.306, 17.623], [1.131, 9.376, 24.645], [7.461, 9.349, 21.024], [6.381, 5.879, 24.646], [6.29, 3.271, 12.535], [2.218, 9.462, 21.006], [6.003, 4.126, 20.594], [2.141, 10.407, 16.339], [7.458, 2.477, 21.069], [0.71, 7.511, 20.588], [0.694, 4.176, 20.662], [2.496, 5.88, 23.172], [5.082, 0.626, 24.274], [3.939, 9.377, 24.698], [6.378, 2.376, 24.644], [3.535, 9.364, 19.363], [8.615, 9.456, 19.032], [9.19, 5.874, 24.696], [1.08, 4.127, 22.689], [7.394, 5.788, 20.822], [7.746, 2.374, 23.173], [7.747, 5.875, 23.171], [3.937, 2.38, 24.7], [4.881, 5.843, 20.862], [2.217, 5.846, 20.987], [9.314, 1.107, 12.917], [8.857, 4.122, 22.888], [7.452, 7.784, 19.018], [2.497, 2.379, 23.172], [6.33, 0.626, 22.687], [2.071, 7.653, 19.042], [5.082, 4.128, 24.275], [8.66, 2.32, 19.375], [6.327, 4.128, 22.689], [8.905, 1.708, 17.118], [1.08, 0.629, 22.687], [8.858, 7.626, 22.884], [6.137, 7.607, 20.596], [2.013, 0.646, 18.898], [-0.353, 5.831, 20.809], [6.027, 0.593, 20.648], [4.45, 4.104, 19.055], [3.608, 7.629, 22.885], [9.19, 9.374, 24.698], [0.821, 0.581, 20.586], [-0.32, 9.243, 20.515], [3.515, 5.966, 19.343], [4.929, 9.36, 20.877], [7.846, 0.521, 14.953], [4.353, 1.005, 15.633], [8.166, 5.787, 18.501], [5.596, 3.962, 16.98], [4.909, 2.373, 20.8], [6.312, 1.675, 16.679], [9.824, 7.548, 15.694], [0.549, 5.459, 16.808], [0.669, 7.545, 17.115], [6.05, 5.779, 17.941], [1.871, 4.298, 18.877], [7.467, 0.674, 19.277], [3.566, 6.302, 17.097], [4.273, 9.254, 17.277], [8.103, 8.422, 10.193], [1.871, 9.59, 14.644], [4.626, 7.642, 19.201], [3.861, 2.434, 17.218], [4.621, 7.672, 16.331], [-0.521, 0.759, 19.052], [8.374, 2.782, 12.498], [-0.451, 7.118, 18.597], [4.59, 0.597, 19.134], [7.838, 4.943, 16.318]]}, "run_times": ["melt and quench of 2 cells with the learned potential PET-MAD, 64 runs (168 atoms): 3,313 to 7,117 s each on 4 vCPUs (AMD EPYC).", "r²SCAN relaxation, 127 runs (168 atoms): 425 to 18,325 s each on 16 vCPUs (AMD EPYC, Intel Xeon).", "HSE06 single point, 4 runs (168 atoms): 764 to 3,109 s each on 16 vCPUs (AMD EPYC, Intel Xeon)."]}